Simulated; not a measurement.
{"formula": "NbZn2", "space_group": "P6_3/mmc", "property": "plasma frequency and Fermi velocity", "method": {"name": "r²SCAN", "program": "The DFT code and BoltzTraP2 26.3.1", "known_error": "In our tests on 28 metals, its plasma frequencies missed the measured ones by 13% in the median and were mostly too high, most of all in the magnets Fe and FeSn, at 1.7 and 2.6 times the measured."}, "notes": ["BoltzTraP2 interpolated the bands from 148 irreducible k-points. The sums over the Fermi surface are at 300 K, without spin–orbit coupling. The plasma frequency is Drude's, unscreened. All electrons are taken to have one mean free path λ, which isn't calculated. Correlations that make electrons heavier are left out."], "structure": {"cell": {"a": 5.018, "c": 16.219}, "sites": [["Nb", "4e", 0, 0, 0.0909], ["Nb", "4f", "1/3", "2/3", 0.1568], ["Zn", "4f", "1/3", "2/3", 0.6268], ["Zn", "6g", 0.5, 0, 0], ["Zn", "6h", 0.8393, 0.6786, 0.25]], "relaxed_in": "r²SCAN", "starting_structure": "a measured one from the Crystallography Open Database"}, "values": {"plasma_frequency_eV": 2.49, "rms_fermi_velocity_1e5_m_per_s": 3.61, "resistivity_times_mean_free_path_1e-16_ohm_m2": 31.6, "lowest_plasma_frequency_eV": 2.48, "highest_plasma_frequency_eV": 2.52, "resistivity_times_mean_free_path_along_best_axis_1e-16_ohm_m2": 30.1, "resistivity_times_mean_free_path_along_worst_axis_1e-16_ohm_m2": 32.4}, "ground_state": {"method": "r²SCAN", "program": "dft", "energy_above_hull_meV_per_atom": 0, "magnetic_order": "none"}, "notes_on_the_results": {"notes": ["The plasma frequency is 2.48 eV in the ab plane and 2.52 along c, with a root mean square of 2.49. On their own k-mesh, these sums have 0.27 states per eV and atom at the Fermi level.", "The resistivity times λ is 32.4 × 10⁻¹⁶ Ω m² in the ab plane and 30.1 along c, with a harmonic mean of 31.6."]}, "run_times": {"this_property": ["r²SCAN single point with band energies, 5 runs (24 atoms, 192 k-points): from 12 s (bands at 24 k-points) to 45 s (bands at 320 k-points) on 16 vCPUs (AMD EPYC), summing to 2.5 min.", "BoltzTraP2, band interpolation and Boltzmann transport, 3 runs (24 atoms): from 4 s (15 bands, 24 irreducible k-points) to 4 s (15 bands, 148 irreducible k-points) on 4 vCPUs (AMD EPYC), summing to 12 s.", "Together these used 41 vCPU-minutes."]}}